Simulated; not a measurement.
{"formula": "K4BiTa3O12", "space_group": "Im-3m", "property": "effective masses", "method": {"name": "r²SCAN without spin–orbit coupling or phonons, as the bare bands' conductivity masses, averaged over each edge's carriers at 300 K", "program": "The DFT code and BoltzTraP2 26.3.1"}, "notes": ["The distance to the next band is the least at one k-point, among the states within 0.1 eV of the edge.", "Spin–orbit coupling on its heavy atoms can change the masses markedly.", "The calculated cell is nearly 4 copies of a smaller one. That folds the bands, so the next band can be the same one, brought from another wavevector.", "The remaining notes are on the crystal's structure and ground state.", "The gap in r²SCAN is typically 20 to 30% too narrow, by our tests."], "caution": "Some of these results are doubtful; see the notes after them.", "values": {"electron_mass_mₑ": 0.3, "electron_density_of_states_mass_mₑ": 0.31, "effective_density_of_conduction_states_at_300_K_per_cm3": 4.3e+18, "distance_to_the_next_conduction_band_eV": 2.18, "hole_mass_mₑ": 2.2, "hole_density_of_states_mass_mₑ": 7.8, "effective_density_of_valence_states_at_300_K_per_cm3": 5.4e+20, "distance_to_the_next_valence_band_eV": 0.0}, "structure": {"cell": {"a": 8.056}, "sites": [["K", "8c", 0.25, 0.25, 0.25], ["Bi", "2a", 0, 0, 0], ["Ta", "6b", 0, 0.5, 0.5], ["O", "12d", 0.25, 0, 0.5], ["O", "12e", 0.2569, 0, 0]], "relaxed_in": "r²SCAN", "starting_structure": "a calculated one from the Alexandria database"}, "ground_state": {"method": "r²SCAN", "program": "dft", "energy_above_hull_meV_per_atom": 20, "magnetic_order": "none"}, "notes_on_the_results": {"notes": ["Three bands meet at the valence top, to within 5 meV.", "The gap of these bands, 1.29 eV, is well under HSE06's with spin–orbit coupling, 2.35, so a light band's mass is probably too light."], "on_the_method": {"known_error": "These bands' gap is far from HSE06's, which our tests don't cover, and a light band's mass can then be off by a factor of two or more."}}, "run_times": {"this_property": ["r²SCAN single point with band energies, 2 runs (20 atoms, 32 k-points): 10 s (bands at 16 k-points) and 19 s (bands at 26 k-points) on 4 vCPUs (Intel Xeon).", "r²SCAN single point with band energies, 4 runs (20 atoms, 32 k-points): from 6 s (bands at 80 k-points) to 42 s (bands at 320 k-points) on 16 vCPUs, summing to 88 s.", "BoltzTraP2, band interpolation and Boltzmann transport (20 atoms, 4 bands, 286 irreducible k-points): 7 s on 4 vCPUs (Intel Xeon).", "Together these used 26 vCPU-minutes."]}}